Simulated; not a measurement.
{"series": "Selective deposition: CoCp(CO)₂ [dicarbonyl(cyclopentadienyl)cobalt], after each inhibitor, on two surfaces. The first is bare Cu(111), and the second is methylated amorphous SiO₂ (a model of SiOCH), with 2.8 Si–CH₃ and 1.4 OH per nm²", "what_changes": "the inhibitor", "about": "These values are gathered from the members' own records, and the series may have further members that aren't given here. A pair of members is compared in the methods that have both. The methods disagree on it if two put it in opposite orders, each by more than any stated margin, and it's otherwise too close to tell if one is within that margin. Signs are counted likewise. A percentage is null where the mean size is within the margin. Agreement between methods doesn't show that they're right.", "quantities": [{"quantity": "the inhibitor's binding energy on the first clean surface less that on the second, in eV, which is negative where the first binds it more strongly", "methods_and_checks": ["Plane-wave PAW DFT, on periodic slabs. Learned potentials quenched any glass and proposed the poses and paths, and r²SCAN+rVV10 refined the lowest, so it gives the structures, bond lengths and charges. The other functionals' energies are single points on those structures, with hybrids only where the slab has a gap. A lower pose or path may exist, and only a few sorts of first reaction were searched. This method's transition states missed our check against measurements: r²SCAN+rVV10 put 18 of 19, mostly of small molecules on silicon and metals, lower against the gas than experiments do, and was off by 0.38 eV on average (76% of their mean size, or 3.7 decades in a rate at 250 °C), and rev-vdW-DF2 by 0.30 eV (59%). A second check judged r²SCAN+rVV10's mean errors by pass marks that we fixed beforehand. Its measurements are mostly of small molecules, and its desorptions mostly of weakly bound ones, near 200 K. The 55 free-energy barriers to desorption from metals were 22% off, mostly too high, which passes, but is no better than guessing one value for all (rev-vdW-DF2 was 30% off, mostly too low, and misses). Without Au and Ag r²SCAN+rVV10's error is 32%, which would miss. The 31 on bare oxides and graphite were 18% off, which passes (rev-vdW-DF2 was 29% off, and misses). The 20 prefactors of desorption were 1.5 decades off, mostly too high, which only just passes, but is no better than guessing one value for all. The 16 free-energy barriers to a first reaction on metals were 26% off, mostly too low, which misses (rev-vdW-DF2 was 26% off, mostly too low, and misses). The 14 free-energy barriers to a layer's decomposition on metals were 51% off, mostly too high, which misses, and is no better than guessing one value for all (rev-vdW-DF2 was 50% off, and misses). The worst was four times too high, in a perfect layer that left its fragments no free site, and 3 more layers gave no value. The 10 chances that a precursor reacts at a collision were 4.2 decades off, too high in 8, which misses, and is no better than guessing one value for all (rev-vdW-DF2 was 4.0 decades off, too high in 8, and misses). About half of those references are our estimates from the dose that saturates a face, whereas the calculation is for its best site. The 12 chances that H₂ or CH₄ reacts at a collision with a metal were 1.6 decades off, too high in 12, which passes (rev-vdW-DF2 was 1.0 decades off, too high in 10, and passes). The 43 full layers' densities were 27% off, which misses. On metals the outcome was right for 42 of 43 molecules that react on heating, and 18 of 27 that leave whole, which misses. Another 5 of its slowest cases hadn't ended. No rate was checked for a precursor of Mo, Ru or Hf, on a native oxide, or for any precursor on a layer. These are calculated steps on ideal slabs, and no forecast of whether or where a film grows, even where the methods agree. A rule that we built on such steps called 22 of 50 published cases of selective deposition rightly (44%), where always saying “no selectivity” gets 25."], "members": [{"member": "AcOH [acetic acid]", "note": "Its binding on SiOCH has these doubts. The search for poses also met a reacted state (AcOH → C₂H₄O₂(CH₃)*, with what it took from the face in brackets) at about -1.0 eV in r²SCAN+rVV10, below the bound molecule and every product on the surface that is given. No path to it is given, so the molecule may be held more firmly than these values and rates suggest.", "r²SCAN+rVV10": 0.18, "rev-vdW-DF2": 0.32, "optB88-vdW": 0.43}, {"member": "BuSH [butanethiol]", "r²SCAN+rVV10": -0.39, "rev-vdW-DF2": -0.16, "optB88-vdW": -0.03}, {"member": "Hacac [acetylacetone (enol)]", "r²SCAN+rVV10": 0.03, "rev-vdW-DF2": 0.25, "optB88-vdW": 0.32}, {"member": "SiMe₂(NMe₂)₂ [bis(dimethylamino)dimethylsilane]", "r²SCAN+rVV10": -0.24, "rev-vdW-DF2": 0.09, "optB88-vdW": 0.16}, {"member": "SiMe₃(NMe₂) [(dimethylamino)trimethylsilane]", "r²SCAN+rVV10": -0.09, "rev-vdW-DF2": 0.13, "optB88-vdW": 0.17}]}]}